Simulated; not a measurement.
{"title": "Cl₂ breaking its Cl–Cl bond, on bare TiN(111), ending in Ti", "sort": "an etchant's dissociation", "process": "chemical etching, by neutral molecules or atoms in a vacuum, with no ions, light or solvent", "equation": "the surface + Cl₂(g) → 2 Cl (each on 3 Ti)", "notation": "A star marks an atom that is bound to the rest of the solid, a dot a dangling bond, and (g) one molecule or atom in the gas.", "surface": "bare TiN(111), ending in Ti.", "molecules": ["Cl₂, chlorine"], "series": [{"series": "A molecule breaks one of its bonds on a bare surface (the surface: bare TiN(111), ending in Ti)", "what_changes": "the etchant", "here": "Cl₂"}, {"series": "A molecule breaks one of its bonds on a bare surface (the etchant: Cl₂)", "what_changes": "the surface and its site", "here": "bare TiN(111), ending in Ti"}], "method": {"slab": "The slab was cut from the bulk crystal, with 7 atomic layers, of which 4 are Ti. The lowest 3 are held at the bulk's places. A held layer of O covers its back. For this record DFT relaxed all but the 48 held atoms of the slab's 96 (Ti₄₈N₃₆O₁₂), in a periodic cell of 10.35 by 10.35 Å at 120° (0.93 nm²) that is 25 Å high.", "dft": "Plane-wave PAW DFT, with a cutoff of 540 eV (around which the plane waves fade out), a 3×3 mesh of k-points shifted from Γ by 0.5 and 0.5 of a step, Gaussian smearing of 0.2 eV and a dipole correction. Each gas is one molecule in a box, at the same cutoff. Structures were converged on r²SCAN+rVV10's own forces, to 0.03 eV/Å unless a doubt says otherwise, by our optimiser, in which a learned potential only chooses the next point. Each energy is then a single point with a search for lower electronic states, magnetic ones included. The values in rev-vdW-DF2 and RPBE are such single points on r²SCAN+rVV10's structures, and not those methods' own minima or saddles. RPBE has no dispersion term, so can put a state that dispersion binds, as it does a large adsorbed molecule, far too high.", "search": "Paths were searched with the potential PET-MAD (PET-MAD-S 1.6, learned from r²SCAN without spin), with D3(BJ) added. From 2 choices of reacting atoms it relaxed 80 poses with the bonds half made, tried to climb from 16 of them to saddles, and drove the bonds from 10 other starts, and found 10 paths, repeats included. The choices were of these sorts: with only Cl drawn to Ti; with Cl drawn to Ti and Cl to Ti. One of the lowest paths was then tried in DFT. A lower path, or another reaction altogether, may exist. Any barrier between the gas and the path's start wasn't searched for in DFT. Beside those counts, a second search from 40 new starts, with another learned potential, offered DFT no further path. The lowest product was sought from poses of the whole gas, and then by 343 relaxations in another learned potential, with the fragments set down at random sites or as in like cases' products. DFT relaxed 4 of the forms that those searches gave. The times that are listed leave out those searches' runs on the potentials.", "zero_point_terms": "They are harmonic, from the vibrations of 9 atoms at and around the reacting bonds, with all the others held.", "warnings": "The optimiser's points go through the program's interface for dynamics, which can warn of a trajectory's energy whenever the search jumps to an unrelated structure. A real change of electronic state at a given structure shows against its single point, and is then listed as a doubt."}, "known_errors": ["This sort of step hasn't been checked against measurements. Where 17 saddles from the same search were set against experiments, mostly for small molecules on silicon and metals, r²SCAN+rVV10's energy from the gas was off by 0.38 eV on average (70% of their mean size), and too low in 16. In a related check of 14 measured bonds of H, O, Cl and I atoms to metals, r²SCAN+rVV10 overbound by a mean 12% (28% in the four with a halogen), where RPBE erred by 5%.", "In a random 44 steps with a whole barrier, a harder search from another seed moved that by a mean 0.04 eV (3%), and lowered no highest saddle by over 0.05 eV, but in two it found only a barrier 0.3 or 0.5 eV (5 or 48%) higher. Of eight with a partial or stray path, it lowered one by 1.05 eV (75% of those barriers' mean). Of 11 with no barrier, it gave a saddle in one. ", "Energies are electronic ones, extrapolated to no smearing, with no zero-point, thermal or entropy terms and no spin–orbit coupling. They hold for this slab and coverage, and the slab's size wasn't varied for this case."], "doubts": ["Some of these results are doubtful; see the notes after them."], "reacting_bonds": {"mechanism_searched": "One Cl–Cl bond parts. The halves were drawn towards open atoms of the surface, but are free to end anywhere, or to part further.", "site_and_mechanism": "with Cl drawn to Ti and Cl to Ti", "bonds_to_break": ["Cl97–Cl98"], "pairs_that_the_search_drew_together": ["Ti73–Cl97", "Ti74–Cl98"]}, "outcome": "No barrier was found along this path. DFT followed it downhill to the reacted state. It starts 0.55 eV below the reactants apart, with the gas's nearest atom 3.6 Å from one of the surface's. The lowest product found is another form of 2 Cl (each on 3 Ti).", "values": [{"quantity": "barrier from the path's start to its end", "definition": "No saddle was found, in r²SCAN+rVV10. The other methods didn't test that.", "eV": {"r²SCAN+rVV10": 0.0}}, {"quantity": "reaction energy", "definition": "The energy of the path's end less that of the reactants apart. It's negative where the step releases energy. The product is the minimum in which this path ends, and may not be the lowest.", "eV": {"r²SCAN+rVV10": -8.04, "rev-vdW-DF2": -7.68, "RPBE": -6.66}, "agreement": "The slab's 2 methods with dispersion agree on the sign, and span 0.36 eV, or 4% of r²SCAN+rVV10's value. RPBE, without dispersion, has the same sign as r²SCAN+rVV10.", "zero_point_term_to_add_eV": {"r²SCAN+rVV10": 0.05}}, {"quantity": "reaction energy to the lowest product found", "definition": "The energy of the same bond's splitting, to the lowest product of a separate search over sites and conformers, which a learned potential proposed and DFT relaxed. No path to that product was calculated. This case's series take this value. In it Cl97 is bonded to Ti74, Ti83 and Ti73; Cl98 is bonded to Ti84, Ti82 and Ti73.", "eV": {"r²SCAN+rVV10": -8.08, "rev-vdW-DF2": -7.81, "RPBE": -6.69}, "agreement": "The slab's 2 methods with dispersion agree on the sign, and span 0.27 eV, or 3% of r²SCAN+rVV10's value. RPBE, without dispersion, has the same sign as r²SCAN+rVV10."}], "notes": ["rev-vdW-DF2's values are less sure, since the program warned of the path's end (unconfirmed state).", "In rev-vdW-DF2 the atoms' moments differ much from r²SCAN+rVV10's in the path's end.", "RPBE's values are less sure, since the program warned of the path's end (unconfirmed state)."], "states": {"about": "All of these are r²SCAN+rVV10's, unless a key names another method. An atom's number is its place in the cell, and a bonded neighbour is any atom within about 1.3 times the sum of the covalent radii, which at a saddle can be a mere contact. Energies count from the surface before the step, with any arriving gas far away. Atoms' moments are Hirshfeld's. Where a molecule has no bound empty level, its LUMO is a state of its box. A d band's centre is taken from 10 eV below the Fermi level to 5 eV above. The dipole is the whole cell's, and is positive where its positive end is on top.", "in_order": [{"state": "the surface before the step", "is": "a minimum", "bonded_neighbours_Å": {"Ti73": "N70 2.06, N72 2.06, N61 2.06", "Ti74": "N71 2.06, N62 2.06, N61 2.06"}, "bader_charges_e": {"Ti73": 1.04, "Ti74": 1.04}, "moments_muB": {"cell": 9.29, "Ti73": 0.79, "Ti74": 0.79}, "work_function_eV": 4.57, "d_band_centres_from_the_fermi_level_eV": {"Ti73": 0.89, "Ti74": 0.89}, "cell's_moment_by_method_muB": {"r²SCAN+rVV10": 9.3, "rev-vdW-DF2": 7.4, "RPBE": 8.1}, "dipole_e_Å": 0.73}, {"state": "the arriving gas", "is": "a molecule of Cl₂", "lengths_Å": {"Cl97–Cl98": 1.99}, "bonded_neighbours_Å": {"Cl97": "Cl98 1.99", "Cl98": "Cl97 1.99"}, "bader_charges_e": {"Cl97": 0.0, "Cl98": 0.0}, "homo_lumo_gap_eV": {"r²SCAN+rVV10": 3.47}}, {"state": "the path's start", "is": "no minimum, but the point from which DFT's free relaxation began, as the potential's search placed it", "energy_eV": -0.55, "lengths_Å": {"Cl97–Cl98": 2.61, "Ti73–Cl97": 3.61, "Ti74–Cl98": 4.07}}, {"state": "the path's end", "is": "a minimum", "energy_eV": -8.04, "lengths_Å": {"Cl97–Cl98": 3.27, "Ti73–Cl97": 2.49, "Ti74–Cl98": 2.49}, "bonded_neighbours_Å": {"Ti73": "N72 2.06, N61 2.06, N70 2.07, Cl97 2.49", "Ti74": "N62 2.06, N61 2.06, N71 2.07, Cl98 2.49", "Cl97": "Ti82 2.45, Ti73 2.49, Ti83 2.56", "Cl98": "Ti75 2.45, Ti74 2.49, Ti83 2.56"}, "bader_charges_e": {"Ti73": 1.25, "Ti74": 1.25, "Cl97": -0.76, "Cl98": -0.76, "sum over the atoms from the gas": -1.52}, "moments_muB": {"cell": 7.32, "Ti73": 0.5, "Ti74": 0.49, "Cl97": 0.08, "Cl98": 0.08}, "work_function_eV": 4.41, "dipole_e_Å": 0.81, "other_bonds_since_the_reactants": "Ti75–Cl98, Ti82–Cl97, Ti83–Cl97 and Ti83–Cl98 formed"}]}, "structures": {"about": "Positions in Å of the reacting groups and the atoms that hold them, with the vacuum along +z. The minima and saddles are r²SCAN+rVV10's. The slab is periodic in its plane, so two bonded atoms may be printed a cell apart.", "the path's start": "N61 -3.45 8.96 13.13; N62 -3.45 11.94 13.11; N70 -6.03 7.47 13.13; N71 -6.04 10.45 13.11; N72 -3.45 5.98 13.12; Ti73 -4.32 7.47 14.32; Ti74 -4.32 10.46 14.27; Ti75 -6.90 11.95 14.23; Ti82 -6.91 5.97 14.23; Ti83 -6.91 8.96 14.25; Cl97 -4.57 7.57 17.92; Cl98 -5.30 10.06 18.20", "the path's end": "N61 -3.46 8.96 13.09; N62 -3.45 11.95 13.08; N70 -6.03 7.47 13.07; N71 -6.03 10.45 13.07; N72 -3.45 5.97 13.08; Ti73 -4.30 7.45 14.22; Ti74 -4.30 10.47 14.22; Ti75 -6.90 11.95 14.22; Ti82 -6.90 5.97 14.22; Ti83 -6.88 8.96 14.28; Cl97 -5.99 7.33 16.04; Cl98 -6.00 10.60 16.04"}, "notes_on_the_results": {"doubts": ["This slab's lowest state is magnetic in r²SCAN+rVV10, and more weakly so in RPBE, which wasn't checked against a measurement.", "The program warned of the electronic state or energy of the lowest product (unconfirmed state).", "The program warned of the lowest product in rev-vdW-DF2 (unconfirmed state).", "The program warned of the lowest product in RPBE (unconfirmed state).", "The program warned of the electronic state or energy of the path's start (unconfirmed state).", "The program warned of the electronic state or energy of the path's end (unconfirmed state)."]}, "run_times": ["search for the step's paths with the learned potential PET-MAD and D3(BJ) (98 atoms): 406 s on 16 vCPUs (Intel Xeon).", "starts for a second search with the learned potential PET-MAD and D3(BJ) (98 atoms): 407 s on 8 vCPUs (AMD EPYC).", "searches for saddles and their ends with a learned potential, and not DFT (98 atoms): 13 s on one shared H100.", "r²SCAN+rVV10 relaxation, with the learned potential PET-MAD choosing the steps, 5 runs (96 to 98 atoms): 1,140 to 2,099 s each on 16 vCPUs (AMD EPYC, AMD EPYC 9755, Intel Xeon 6975P-C).", "r²SCAN+rVV10 single point, with a search for lower electronic states, 7 runs (96 to 98 atoms): 2,532 to 3,599 s each on 16 vCPUs (AMD EPYC, AMD EPYC 9755, Intel Xeon, Intel Xeon 6975P-C, Intel Xeon Platinum 8488C).", "r²SCAN+rVV10 relaxation of a molecule in the DFT code, with the learned potential PET-MAD choosing the steps (2 atoms): 11 s on 8 vCPUs (AMD EPYC).", "r²SCAN+rVV10 single point of a molecule in the DFT code, with a search for lower electronic states (2 atoms): 11 s on 8 vCPUs (AMD EPYC).", "r²SCAN+rVV10 search for saddles and their ends in the DFT code, with the learned potential PET-MAD choosing the steps (98 atoms): 5,212 s on 16 vCPUs (Intel Xeon).", "rev-vdW-DF2 single point, with a search for lower electronic states, 3 runs (96 to 98 atoms): 1,096 to 1,994 s each on 16 vCPUs (AMD EPYC 9755, Intel Xeon, Intel Xeon 6975P-C).", "RPBE single point, with a search for lower electronic states, 3 runs (96 to 98 atoms): 1,240 to 1,413 s each on 16 vCPUs (AMD EPYC 9755).", "rev-vdW-DF2 single point of a molecule in the DFT code, with a search for lower electronic states (2 atoms): 10 s on 8 vCPUs (AMD EPYC).", "RPBE single point of a molecule in the DFT code, with a search for lower electronic states (2 atoms): 5 s on 8 vCPUs (AMD EPYC).", "r²SCAN+rVV10 force constants by finite differences in the DFT code, 2 runs (96 to 98 atoms): 4,493 to 5,598 s each on 16 vCPUs (AMD EPYC 9755).", "r²SCAN+rVV10 force constants by finite differences in the DFT code (2 atoms): 37 s on 8 vCPUs (AMD EPYC)."]}